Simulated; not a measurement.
{"formula": "GaBr3", "space_group": "P2_1/c", "property": "relaxed structure and ground state", "method": {"name": "revPBE+D3", "program": "dft", "in_general": "The crystal is relaxed with density functional theory in a plane-wave PAW code, using revPBE+D3, with spin. That is revPBE, a GGA functional, with the D3(BJ) correction for dispersion forces. DFT starts from a learned potential's guess (PET-MAD or PET-OMat) where that lies near the starting structure, and from the starting structure too where the guess goes far. A few collinear magnetic orders are tried wherever a moment survives, and the relaxation keeps the starting symmetry unless such an order lowers it. All this is at 0 K, for perfectly ordered crystals, without zero-point energy, spin–orbit coupling or a Hubbard U."}, "structure": {"cell": {"a": 8.857, "b": 5.505, "c": 10.948, "beta": 107.72}, "sites": [["Ga", "4e", 0.202, 0.0008, 0.0498], ["Br", "4e", 0.0004, 0.7313, 0.3819], ["Br", "4e", 0.3309, 0.242, 0.4505], ["Br", "4e", 0.3312, 0.7558, 0.7127]], "relaxed_in": "revPBE+D3", "starting_structure": "a measured one from the Crystallography Open Database", "before_relaxation": {"space_group": "P2_1/c", "cell": {"a": 8.874, "b": 5.637, "c": 11.006, "beta": 107.81}, "sites": [["Ga", "4e", 0.2005, 0.0022, 0.0496], ["Br", "4e", 0.0014, 0.7233, 0.385], ["Br", "4e", 0.3276, 0.2485, 0.4531], ["Br", "4e", 0.3297, 0.7439, 0.7096]]}}, "values": {"volume_Å3_per_atom": 31.78, "density_g_per_cm3": 4.04, "formation_energy_eV_per_atom": -0.793, "band_gap_eV": 3.14, "least_direct_gap_eV": 3.16, "magnetic_order": "none"}, "measured": ["Measured at an unlisted temperature: a = 8.874 Å, b = 5.637 Å, c = 11.006 Å and β = 107.81° (Zeitschrift für Kristallographie 219, 88, 2004; COD 8103998). The relaxed volume is 3.0% smaller. In the measured cell, the relaxed fractional coordinates put every atom within 0.08 Å of its measured place."], "notes_on_the_results": {"notes": ["Relaxed GaBr₃: space group P2_1/c, 16 atoms in the primitive cell, 31.78 Å³ per atom, 4.04 g/cm³", "Neighbours: Ga has 4 Br (2 at 2.29 and 2 at 2.49 Å) [GaBr₄ tetrahedron, angles 94 to 123°]. Br1 has 2 Ga at 2.49 Å (86° apart). Br2 has 1 Ga at 2.29 Å. Br3 has 1 Ga at 2.29 Å. The shortest Ga–Ga distance is 3.41 Å.", "The strongest bonds, judged by their lengths, form separate Ga₂Br₆ groups, and the shortest contact between those is Br–Br at 3.78 Å.", "Formation energy: −0.793 eV per atom, from α-Ga (space group Cmce) and solid Br₂ (space group Cmce).", "Magnetism: no moments survive from a start with parallel spins.", "Band gap (revPBE+D3): 3.14 eV, indirect, from a point near k = (0.35, 0.38, 0.29) to Γ. The least direct gap is 3.16 eV, at Γ. Here k is in the reciprocal axes of the conventional cell."]}, "run_times": {"this_calculation": ["revPBE+D3 single point (16 atoms, 24 k-points, spin-polarised): 10 s on 4 vCPUs (AMD EPYC).", "revPBE+D3 relaxation (16 atoms, 24 k-points, 7 steps): 15 s on 4 vCPUs (AMD EPYC).", "revPBE+D3 relaxation (16 atoms, 80 k-points, 2 steps): 6 s on 16 vCPUs (AMD EPYC).", "revPBE+D3 single point with band energies (16 atoms, 24 k-points, bands at 73 k-points): 9 s on 16 vCPUs (Intel Xeon).", "revPBE+D3 single point with band energies, 2 runs (16 atoms, 24 k-points): 11 s (bands at 24 k-points) and 13 s (bands at 30 k-points) on 4 vCPUs (AMD EPYC).", "s-dftd3, D3 dispersion energies at several volumes (16 atoms): 1 s on 4 vCPUs (AMD EPYC).", "Together these used 7.3 vCPU-minutes."]}}